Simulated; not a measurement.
{"formula": "FeNi2", "space_group": "C2/m", "property": "plasma frequency and Fermi velocity", "method": {"name": "r²SCAN", "program": "The DFT code and BoltzTraP2 26.3.1", "known_error": "In our tests on 28 metals, its plasma frequencies missed the measured ones by 13% in the median and were mostly too high, most of all in the magnets Fe and FeSn, at 1.7 and 2.6 times the measured."}, "notes": ["BoltzTraP2 interpolated the bands from 826 irreducible k-points. The sums over the Fermi surface are at 300 K, without spin–orbit coupling. The plasma frequency is Drude's, unscreened. All electrons are taken to have one mean free path λ, which isn't calculated. Correlations that make electrons heavier are left out.", "These are the figures of the magnetic order that is given, and can change much with that order.", "The remaining notes are on the crystal's structure and ground state.", "r²SCAN puts the magnetic metals Cr, Fe and Co too low in energy beside many of their compounds, so one that has been made can seem unstable, most of all where that element is among its competing phases.", "r²SCAN can give a metal moments that are too large, or that the real one lacks, and can choose the wrong order."], "values": {"plasma_frequency_eV": 6.13, "rms_fermi_velocity_1e5_m_per_s": 4.62, "resistivity_times_mean_free_path_1e-16_ohm_m2": 8.99, "lowest_plasma_frequency_eV": 5.99, "highest_plasma_frequency_eV": 6.34, "resistivity_times_mean_free_path_along_best_axis_1e-16_ohm_m2": 8.35, "resistivity_times_mean_free_path_along_worst_axis_1e-16_ohm_m2": 10.4, "spin_polarisation_of_current_percent": 75}, "structure": {"cell": {"a": 8.005, "b": 3.504, "c": 5.002, "beta": 109.93}, "sites": [["Fe", "4i", 0.1669, 0, 0.0943], ["Ni", "4i", 0.1666, 0, 0.5876], ["Ni", "4i", 0.4984, 0, 0.2494]], "relaxed_in": "r²SCAN", "starting_structure": "a calculated one from the Alexandria database"}, "ground_state": {"method": "r²SCAN", "program": "dft", "energy_above_hull_meV_per_atom": 62, "magnetic_order": "ferromagnetic"}, "notes_on_the_results": {"notes": ["The plasma frequency is 6.34 eV along [10−1], 6.05 at 26° from the normal to the ab plane and 5.99 along b, with a root mean square of 6.13.", "The resistivity times λ is 8.35 × 10⁻¹⁶ Ω m² at 10° from a, 8.47 along b and 10.4 at 10° from the normal to the ab plane, with a harmonic mean of 8.99.", "The mean plasma frequency is 5.73 eV for the majority spin and 2.16 eV for the minority spin, which add in squares. In these sums the two spins have 0.13 and 0.61 states per eV and atom, with root-mean-square velocities of 10.2 and 1.80 × 10⁵ m/s. With one relaxation time, the current's spin polarisation is 75%, in favour of the majority spin.", "The remaining notes are on the crystal's structure and ground state.", "Another structure of this formula, one from Alexandria in space group I4_1/amd, lies 46 meV per atom below the crystal."]}, "run_times": {"this_property": ["r²SCAN single point with band energies, 4 runs (6 atoms, 1,470 k-points, spin-polarised): from 18 s (bands at 352 k-points) to 24 s (bands at 413 k-points) on 16 vCPUs (AMD EPYC), summing to 88 s.", "BoltzTraP2, band interpolation and Boltzmann transport, 2 runs (6 atoms, 12 bands): 27 s (352 irreducible k-points) and 32 s (826 irreducible k-points) on 4 vCPUs (AMD EPYC).", "Together these used 27 vCPU-minutes."]}}